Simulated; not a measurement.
{"formula": "CsTlNpF6", "space_group": "P312", "property": "magnetic ground state among collinear orders", "method": {"name": "r²SCAN+U (U = 1 eV on Np)", "program": "dft", "known_error": "Our tests don't give its error for the magnetic order of a compound of Np or Pu, and it can choose the wrong order, or give one to a crystal that really has none."}, "notes": ["The moments are spins alone, and a site's is that within a sphere whose radius is about 0.4 of its atom's shortest bond.", "The values with spin–orbit coupling rest on a further run, with no atom moved and the spins started along c. All the others leave it out. A small change in an actinide's spin doesn't show that the coupling matters little.", "The moments on neptunium are the spins alone, without the orbital moment, which opposes the spin and is usually as large or larger. The real moments on neptunium, and their order, may be quite different, or they may vanish.", "With spin–orbit coupling a gap in r²SCAN+U is usually too narrow, so it needn't be nearer the real one than the gap without."], "caution": "Some of these results are doubtful; see the notes after them.", "structure": {"cell": {"a": 6.844, "c": 5.591}, "sites": [["Cs", "1a", 0, 0, 0], ["Tl", "1d", "1/3", "2/3", 0.5], ["Np", "1f", "2/3", "1/3", 0.5], ["F", "6l", 0.403, 0.0634, 0.7118]], "relaxed_in": "r²SCAN+U (U = 1 eV on Np)", "starting_structure": "a calculated one from the Alexandria database"}, "values": {"magnetic_order": "ferromagnetic", "kind_of_order_is_decided_in_this_method": false, "net_moment_μB_per_formula_unit": 3.0, "magnetisation_T": 0.15, "site_moments_μB": {"Np": 2.58}, "with_spin_orbit": {"sizes_of_spin_moments_μB": {"Np": 2.46}, "net_spin_moment_μB_per_formula_unit": 2.87}, "without_it_on_the_same_k_points": {"sizes_of_spin_moments_μB": {"Np": 2.58}, "net_spin_moment_μB_per_formula_unit": 3.0}}, "ground_state": {"method": "r²SCAN+U", "program": "dft", "energy_above_hull_meV_per_atom": 52}, "notes_on_the_results": {"notes": ["The lowest orders that were compared lie within 1 meV per magnetic atom of each other, so in this method the crystal would order only below about 10 K, if at all, unless other pairs of spins couple more strongly.", "The magnetic order is undecided, since the lowest states are too close to rank with confidence. One of them has opposed spins and no net moment, and the values are for another.", "This is the lowest state found from five collinear starts. With the full k-points, and relaxed only where that promised a gain, the best other state, in which the share of Np–Np pairs that are opposed is none at 5.59 Å and 2/3 at 6.84 Å, lies within 0.1 meV per Np of it.", "The electrons with a U may settle in several states, and this is the lowest that a search found in this cell. A run that starts from free atoms' orbitals, with high parallel spins, ends instead in a metal. That lies 107 meV per atom above the lowest state that a search of the orbitals finds, with both on a starting guess that a learned potential had relaxed and DFT hadn't."]}}